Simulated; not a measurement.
{"formula": "NiSbP", "space_group": "P2_13", "property": "orbital make-up of the electronic states", "method": {"name": "r²SCAN, with Löwdin's projections of the states", "program": "our DFT code", "known_error": "In our tests on 61 crystals, our DFT code and VASP agreed within 0.05 eV on a centre and 1 point on a share nine times in ten, but another choice of orbitals often changes a share by 10 to 60% of itself, and typically moves a centre by 0.1 eV, or by 0.3 for an early metal's d and 0.7 for a metal's p."}, "notes": ["Our DFT code projects the states on free atoms' orbitals, made orthogonal by Löwdin's method, and our own script averages over energy, so counts and shares are approximate.", "A shell's centre is the mean energy of the middle 80% of its filled states, over all its element's atoms, and its marks are the means around their 10% and 90% points. Its count includes its share of the bonds, so a formally empty shell has one too.", "Energies are from the Fermi level, and states are counted down to −12 eV, or −17 for Sb 5s, Sb 5p and P 3p. A shell may have gaps between its marks, so its centre is a mean and needn't be a level. Weight in a distant band can pull a mark far out, and the centre too.", "Densities of states are of both spins, and are converged to about 5%, except beside narrow peaks and in dips. Those at the Fermi level are averaged over about 0.1 eV, so beside a steep edge they take in its tail.", "The rest of the states lies in shells that aren't named, such as most elements' outer s, or in no orbital, as between the atoms. Most metals' empty p shells aren't projected on, so their neighbours' counts and shares take in part of that weight.", "These states are calculated without spin–orbit coupling, which would split Sb 5p."], "structure": {"cell": {"a": 5.858}, "sites": [["Ni", "4a", 0.2715, 0.2715, 0.2715], ["Sb", "4a", 0.626, 0.626, 0.626], ["P", "4a", 0.8754, 0.8754, 0.8754]], "relaxed_in": "r²SCAN", "starting_structure": "a calculated one from the Alexandria database"}, "values": {"filled_shells": {"Ni 3d": {"electrons_per_atom": 8.8, "centre_eV": -2.63, "lower_mark_eV": -4.2, "upper_mark_eV": -1.6}, "Sb 5s": {"electrons_per_atom": 1.7, "centre_eV": -9.31, "lower_mark_eV": -12.5, "upper_mark_eV": -3.8}, "Sb 5p": {"electrons_per_atom": 3.1, "centre_eV": -3.74, "lower_mark_eV": null, "upper_mark_eV": -0.8}, "P 3p": {"electrons_per_atom": 3.7, "centre_eV": -3.59, "lower_mark_eV": -7.4, "upper_mark_eV": -0.9}}, "states_at_the_fermi_level_per_eV_per_atom": 0.25, "mean_states_per_eV_per_atom_in_ranges_from_the_fermi_level": {"−1.5 to 0 eV": 0.52, "−0.3 to 0 eV": 0.27, "0 to 0.3 eV": 0.19, "0 to 1.5 eV": 0.36}, "shares_at_the_fermi_level_percent": {"P 3p": 32, "Sb 5p": 28, "Ni 3d": 28, "Sb 5s": 3, "the rest": 10}, "states_at_the_fermi_level_per_eV_per_atom_of_its_element": {"Ni 3d": 0.2, "Sb 5s": 0.02, "Sb 5p": 0.21, "P 3p": 0.23}}, "ground_state": {"method": "r²SCAN", "program": "our DFT code", "energy_above_hull_meV_per_atom": 92, "magnetic_order": "none"}, "notes_on_the_results": {"notes": ["Part of Sb 5p lies far down, among the s bands, which pull its lower mark down to −8.9 eV, so that isn't given as a value.", "Within 1.5 eV of the Fermi level the density of states, per eV and atom and averaged over about 0.1 eV, is highest (0.99) at the lower end of that range. Within 1.5 eV of the Fermi level it is lowest (0.18) at +0.10 eV."]}, "run_times": {"this_property": ["Our DFT code, r²SCAN single point with density of states (12 atoms, 6×6×6 k-mesh, 11×11×11 k-mesh for the density of states): 19 s on 16 vCPUs (AMD EPYC)."]}}